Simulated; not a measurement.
{"formula": "YFe2Si2", "space_group": "I4/mmm", "property": "magnetic ground state among collinear orders", "method": {"name": "r²SCAN", "program": "dft", "known_error": "On metals of V to Ni other than oxides and halides in our tests, it told rightly whether a magnet has a net moment or is an antiferromagnet in 82 of 96, made strong magnets' net moments 14% too large on average, and gave moments to 13 of 22 that have no magnetic order."}, "notes": ["The moments are spins alone, and a site's is that within a sphere whose radius is about 0.4 of its atom's shortest bond.", "The polarisation is averaged over about 0.1 eV.", "Moments that are too large can reverse the polarisation's sign, as they do in iron.", "In our tests r²SCAN made most magnetic metals' net moments too large, a few by over half. A weak moment can be several times too large, and even a large one may not be real."], "caution": "Some of these results are doubtful; see the notes after them.", "values": {"magnetic_order": "ferromagnetic", "kind_of_order_is_decided_in_this_method": true, "net_moment_μB_per_formula_unit": 5.02, "magnetisation_T": 0.75, "site_moments_μB": {"Fe": 2.6, "Si": -0.06}, "spin_polarisation_at_fermi_level_percent": 13, "list_of_orders": [{"order": "parallel spins", "energy_meV_per_magnetic_atom": 0}, {"order": "spins opposed in none of the Fe–Fe pairs at 2.73 Å and all at 5.23 Å", "energy_meV_per_magnetic_atom": 40}, {"order": "spins opposed in half of the Fe–Fe pairs at 2.73 Å and all at 5.23 Å", "energy_meV_per_magnetic_atom": 141}, {"order": "spins opposed in half of the Fe–Fe pairs at 2.73 Å and none at 5.23 Å", "energy_meV_per_magnetic_atom": 157}, {"order": "spins opposed in all of the Fe–Fe pairs at 2.73 Å and none at 5.23 Å", "energy_meV_per_magnetic_atom": 195}]}, "structure": {"cell": {"a": 3.863, "c": 10.456}, "sites": [["Y", "2a", 0, 0, 0], ["Fe", "4d", 0, 0.5, 0.25], ["Si", "4e", 0, 0, 0.3857]], "relaxed_in": "r²SCAN", "starting_structure": "a calculated one from the Materials Project"}, "ground_state": {"method": "r²SCAN", "program": "dft", "energy_above_hull_meV_per_atom": 0}, "notes_on_the_results": {"notes": ["By their coarse meshes of k-points, the list's energies can be several meV off.", "Learned potentials relaxed some other structures of this formula and put them higher, and DFT didn't calculate them, so one may still be lower.", "This is the lowest state found from 26 collinear starts. The list's distances and energies, per Fe, are from rougher runs with fewer k-points, on one structure close to the final one. With the two compared states relaxed and with the full k-points, the best other state lies 37 meV per Fe higher. The list leaves out further states, from +256 up."]}}